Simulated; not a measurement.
{"material": "GaSe-type GaInTe₂ (Te–In–Ga–Te from the bottom) on GaSe-type GaInTe₂ (Te–Ga–In–Te from the bottom), parallel", "series": ["One layer on GaSe-type GaInTe₂ (Te–Ga–In–Te from the bottom), parallel, on a common lattice: the upper layer changes", "GaSe-type GaInTe₂ (Te–In–Ga–Te from the bottom) on one layer, parallel, on a common lattice: the lower layer changes", "Bilayers of one compound, of GaSe's type, in which one layer is the mirror image of the other: the compound changes"], "method": "Plane-wave PAW DFT in VASP, with static nuclei and a dipole correction, for a free-standing stack. It's relaxed in r²SCAN+rVV10 at 480 eV and 9×9 k-points, and again in each of rev-vdW-DF2, optB86b-vdW and LDA, on that method's own lattice. The lattice is the lone layer's. HSE06-D3(BJ) gives single points on the r²SCAN+rVV10 structures, at 350 eV and 6×6 k-points. Levels are generalised Kohn–Sham ones, on the mesh and the lines of symmetry, or for HSE06 on its mesh and at the main method's edges and valleys. Spin–orbit coupling is left out unless it's named, and starts with spin were tried in r²SCAN+rVV10. Each layer's type of structure is assumed, and it may never have been made in that form. The whole upper layer is shifted along the cell's long diagonal, and at each shift only its mean place in the plane is held. Each stacking keeps its symmetry, which in the hollows is threefold. Barriers and stresses are read from a Fourier series through those energies and slopes. Real bilayers switch by moving their walls, so the barrier gives no coercive field. The FFT grids are set by hand, so that compared runs share them, and VASP warns wherever one is under its accurate size.", "definitions": "In the eclipsed stacking the facing anions lie over each other, and the hollow ones are a third and two thirds of the cell's long diagonal from it. A stacking's letters are its planes' sites from the bottom, with capitals for the anions and a space between layers. Two layers are parallel if the sites run the same way from the first plane of each to its second. The binding energy is against the layers alone on the same lattice, per area of one interface, and a spacing is between the facing planes of atoms. The potential's step is the electrostatic potential in the vacuum above less that below, and so is positive where the dipole points up. An electron's vacuum level is that much higher below than above. The polarisation is the dipole per area, which is ε₀ times the step. The moved electrons are those that cross the middle of a gap as the layers are put together.", "known_errors": ["Against measurements, r²SCAN+rVV10's mean absolute error, as a share of their mean, is 16% for the steps of BN's and four dichalcogenides' parallel stacks of 2 to 6 layers (chiefly Wang et al., arXiv:2108.07659, and Cao et al., arXiv:2407.20303; 14 values, mostly too low; 18% in changes between like cases, with 13 of 16 the right way; mark met); 2.8% for a BN bilayer's steps up to 1.7 GPa (arXiv:2609.30491; 5 values, mostly too high; 13% in changes between like cases, with 10 of 10 the right way; mark met); 6% for the splittings at K between the layers of WSe₂ (2 values; 36% in changes between like cases, with 1 of 1 the right way; mark met); 7% for bilayers' shear modes (10 values, mostly too low; 29% in changes between like cases, with 4 of 4 the right way; mark met); 6% for their breathing modes (7 values, mostly too low; 48% in changes between like cases, with 5 of 5 the right way; mark met); 51% for a shear wall's width in WS₂ (Weston et al., arXiv:1911.12664, who don't define it; 1 value, too high; mark missed); 0.3% for hexagonal layers' lattice constants, against their bulk crystals' (11 values, mostly too high; 2.2% in changes between like cases, with 53 of 53 the right way; mark met); 1.6% for the distances between layers' middles, against their bulk crystals' (13 values, mostly too high; 3.4% in changes between like cases, with 67 of 67 the right way; mark met). The marks are our own, and were set beforehand.", "Barriers and binding energies weren't checked against measurements. In an early sample of these bilayers, the bridge's energy differs from the RPA's by 6% (40 cases, and 30% at worst) in r²SCAN+rVV10, and by 77% (40 cases, mostly above, and 124% at worst) in HSE06-D3(BJ). Neither the RPA nor HSE06-D3(BJ) has its own spacings, on which that energy depends steeply.", "The LDA has no long-range dispersion. Its binding energies in an early sample of bilayers differ from r²SCAN+rVV10's by 34% (144 cases, mostly below, and 50% at worst).", "In an early sample, Quantum ESPRESSO differs from VASP by 7% (47 cases, mostly below, and at worst −9.9 against +1.9 mV) in the step, and 11% (56 cases, mostly below, and 18% at worst) in the bridge's energy. Each such percentage is the sum of the differences' sizes over the sum of the values'. A later case can differ by more than the sample's worst.", "A Janus layer's own step differs between the codes through Quantum ESPRESSO's potentials, which were made for PBE. In one MoSSe layer its step is 11% under VASP's with PseudoDojo's and 5% over with SG15's, while harder potentials move VASP's by under 2%.", "Band edges and gaps weren't checked against measurements. These methods' gaps, HSE06's included, are usually under a free layer's quasiparticle gap."], "layers_from_the_bottom": [{"layer": "GaSe-type GaInTe₂ (Te–Ga–In–Te from the bottom)", "structure": "of GaSe's type", "r²SCAN+rVV10": {"own_lattice_constant_A": 4.176, "strain_percent": 0.0, "size_of_its_own_step_V": 0.125}}, {"layer": "GaSe-type GaInTe₂ (Te–In–Ga–Te from the bottom)", "structure": "of GaSe's type", "r²SCAN+rVV10": {"own_lattice_constant_A": 4.176, "strain_percent": 0.0, "size_of_its_own_step_V": 0.125}}], "symmetry": "The two hollow stackings are each other's mirror images, with the same energy and opposite dipoles. So only the first is listed, and the bridge and the eclipsed stacking have no vertical dipole.", "lattice_constant_A": {"r²SCAN+rVV10": 4.176, "rev-vdW-DF2": 4.205, "optB86b-vdW": 4.192, "LDA": 4.118}, "binding_energy_in_the_lower_hollow_meV_per_A2": {"r²SCAN+rVV10": 14.56, "LDA": 10.62}, "stackings": {"first hollow": {"sites": "AbbA BccB", "spacing_A": {"r²SCAN+rVV10": 3.444, "rev-vdW-DF2": 3.294, "optB86b-vdW": 3.293, "LDA": 3.145}, "potential's_step_mV": {"r²SCAN+rVV10": -25.8, "rev-vdW-DF2": -35.7, "optB86b-vdW": -35.3, "LDA": -43.3, "HSE06-D3(BJ)": -26.5}, "upward_force_left_on_the_upper_layer_eV_per_A_per_cell": {"HSE06-D3(BJ)": -0.131}, "electrons_moved_up_1e12_per_cm2": {"r²SCAN+rVV10": [0.81]}, "rise_of_the_mean_potential_at_the_atoms_between_the_layers_mV": {"r²SCAN+rVV10": -27.2, "rev-vdW-DF2": -37.2, "rev-vdW-DF2 with spin–orbit coupling": -36.9, "optB86b-vdW": -36.5, "LDA": -46.7, "HSE06": -26.8}, "shear_mode_of_rigid_layers_per_cm": {"r²SCAN+rVV10": 11.3, "optB86b-vdW": 12.2, "LDA": 13.6}, "breathing_mode_of_rigid_layers_per_cm": {"r²SCAN+rVV10": 20.1, "rev-vdW-DF2": 20.8, "optB86b-vdW": 20.8, "LDA": 22.5}, "gap_eV": {"r²SCAN+rVV10": 1.269, "rev-vdW-DF2": 0.794, "rev-vdW-DF2 with spin–orbit coupling": 0.706, "optB86b-vdW": 0.863, "LDA": 0.841, "HSE06": 1.625}, "valence_and_conduction_edges_against_the_vacuum_above_eV": {"r²SCAN+rVV10": [-5.205, -3.936], "rev-vdW-DF2": [-5.161, -4.367], "rev-vdW-DF2 with spin–orbit coupling": [-5.045, -4.339], "optB86b-vdW": [-5.125, -4.261], "LDA": [-5.065, -4.223], "HSE06": [-5.389, -3.765]}, "their_places": {"r²SCAN+rVV10": ["0.15 of the way from Γ to K, with 48% and 52% on the layers from the bottom", "M, with 63% and 37% on the layers from the bottom"], "rev-vdW-DF2 with spin–orbit coupling": ["0.16 of the way from Γ to K, with 48% and 52% on the layers from the bottom", "Γ, with 51% and 49% on the layers from the bottom"], "HSE06": ["0.15 of the way from Γ to K, with 48% and 52% on the layers from the bottom", "Γ, with 53% and 47% on the layers from the bottom"]}}, "bridge": {"sites": "midway between the hollows", "energy_over_the_first_hollow_meV_per_cell": {"r²SCAN+rVV10": 18.56, "LDA": 23.83, "HSE06-D3(BJ)": 32.94}, "spacing_A": {"r²SCAN+rVV10": 3.582, "LDA": 3.329}, "upward_force_left_on_the_upper_layer_eV_per_A_per_cell": {"HSE06-D3(BJ)": -0.124}}, "eclipsed": {"sites": "AbbA AbbA", "energy_over_the_first_hollow_meV_per_cell": {"r²SCAN+rVV10": 85.84, "LDA": 88.85, "HSE06-D3(BJ)": 158.52}, "spacing_A": {"r²SCAN+rVV10": 4.224, "rev-vdW-DF2": 4.105, "optB86b-vdW": 4.091, "LDA": 4.051}, "upward_force_left_on_the_upper_layer_eV_per_A_per_cell": {"HSE06-D3(BJ)": -0.098}}}, "sliding_between_the_hollows": {"change_in_the_step_from_the_first_to_the_second_mV": {"r²SCAN+rVV10": 51.5, "rev-vdW-DF2": 71.4, "optB86b-vdW": 70.6, "LDA": 86.7, "HSE06-D3(BJ)": 52.9}, "half_the_change_in_polarisation_pC_per_m": {"r²SCAN+rVV10": 0.228, "rev-vdW-DF2": 0.316, "optB86b-vdW": 0.313, "LDA": 0.384, "HSE06-D3(BJ)": 0.234}, "methods_agree_on_that_change's_sign": "yes", "barrier_from_the_lower_hollow_meV_per_cell": {"r²SCAN+rVV10": 18.56, "LDA": 23.83}, "barrier_from_the_lower_hollow_meV_per_A2": {"r²SCAN+rVV10": 1.229, "LDA": 1.622}, "largest_shear_stress_out_of_the_lower_hollow_MPa": {"r²SCAN+rVV10": 256.0, "LDA": 352.0}}, "lone_wall_between_opposite_domains": {"model": "These are worked out from each method's sliding curve and the layer's stiffness, by the continuum Frenkel–Kontorova model of two flat sheets that share the strain, and not from a cell with a wall in it. A shear wall runs along the slip, and a tensile one across it. The width is the slip over its steepest gradient.", "layer's_C11_and_C12_N_per_m": {"r²SCAN+rVV10": [56.8, 14.6], "rev-vdW-DF2": [49.5, 11.6], "optB86b-vdW": [50.5, 12.1], "LDA": [55.7, 13.8]}, "shear_wall's_energy_eV_per_nm": {"r²SCAN+rVV10": 0.647, "optB86b-vdW": 0.666, "LDA": 0.739}, "shear_wall's_width_nm": {"r²SCAN+rVV10": 3.95, "optB86b-vdW": 3.51, "LDA": 3.38}, "tensile_wall's_energy_eV_per_nm": {"r²SCAN+rVV10": 1.062, "optB86b-vdW": 1.08, "LDA": 1.205}, "tensile_wall's_width_nm": {"r²SCAN+rVV10": 6.48, "optB86b-vdW": 5.7, "LDA": 5.51}}, "r²SCAN+rVV10_along_the_long_diagonal": {"shift_from_the_eclipsed_stacking_A": [0.0, 1.206, 2.411, 3.014, 3.617], "energy_meV_per_cell": [85.84, 54.75, 0.0, 10.57, 18.56], "spacing_A": [4.224, 3.901, 3.444, 3.516, 3.582], "potential's_step_mV": [0.0, -3.7, -25.8, -16.2, 0.0]}, "r²SCAN+rVV10_structure_in_the_first_hollow": {"cell_A": [[3.6169, -2.0882, 0.0], [3.6169, 2.0882, 0.0], [0.0, 0.0, 28.0]], "fractional_positions": {"Te": "0.0000 0.0000 0.2497; 0.0000 0.0000 0.4385; 0.3333 0.3333 0.5615; 0.3333 0.3333 0.7503", "Ga": "0.3333 0.3333 0.2934; 0.6667 0.6667 0.7066", "In": "0.3333 0.3333 0.3866; 0.6667 0.6667 0.6134"}}, "run_times": ["r²SCAN+rVV10 relaxation in VASP, 7 runs (4 to 8 atoms): 128 to 1,007 s each on 8 vCPUs (AMD EPYC).", "r²SCAN+rVV10 relaxation in VASP, 4 runs (8 atoms): 790 to 1,057 s each on 16 vCPUs (AMD EPYC).", "r²SCAN+rVV10 single point and bands in VASP (8 atoms): 348 s on 16 vCPUs (Intel Xeon).", "r²SCAN+rVV10 single points in VASP (8 atoms): 1,216 s on 8 vCPUs (AMD EPYC).", "rev-vdW-DF2 relaxation in VASP, 9 runs (4 to 8 atoms): 80 to 488 s each on 8 vCPUs (AMD EPYC).", "rev-vdW-DF2 single point and bands in VASP (8 atoms): 162 s on 16 vCPUs (AMD EPYC).", "rev-vdW-DF2 single point and bands with spin–orbit coupling in VASP (8 atoms): 615 s on 32 vCPUs (AMD EPYC).", "rev-vdW-DF2 single points in VASP (8 atoms): 389 s on 8 vCPUs (AMD EPYC).", "optB86b-vdW relaxation in VASP, 9 runs (4 to 8 atoms): 60 to 520 s each on 8 vCPUs (AMD EPYC, Intel Xeon).", "optB86b-vdW single point and bands in VASP (8 atoms): 186 s on 16 vCPUs (AMD EPYC).", "optB86b-vdW single points in VASP (8 atoms): 487 s on 8 vCPUs (AMD EPYC).", "LDA relaxation in VASP, 9 runs (4 to 8 atoms): 40 to 538 s each on 8 vCPUs (AMD EPYC, Intel Xeon).", "LDA single point and bands in VASP (8 atoms): 105 s on 16 vCPUs (Intel Xeon).", "LDA single points in VASP (8 atoms): 335 s on 8 vCPUs (Intel Xeon).", "HSE06-D3(BJ) single point in VASP, 3 runs (8 atoms): 560 to 1,004 s each on 32 vCPUs (AMD EPYC, Intel Xeon).", "r²SCAN+rVV10 single points with spin in VASP (8 atoms): 1,045 s on 8 vCPUs (AMD EPYC).", "r²SCAN+rVV10 single points of the layers, together and alone, in VASP (8 atoms): 798 s on 8 vCPUs (Intel Xeon)."]}